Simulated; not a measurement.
{"fragment": "CH3", "formula": "CH3", "covered_by": "Cl*, 6 in the cell, or 5.6 a nm²", "face": "Rh(211)", "about": "Part of a network of reactions for the thermal atomic layer deposition of Rh on itself. The slab was cut from the crystal at rev-vdW-DF2's lattice (a = 3.811 Å), and is 8.4 Å thick, with its lowest 50% of atoms held. It has (111) terraces three atoms wide, between (100) steps. In rev-vdW-DF2's tests of this slab with Cl, CO and an adatom, a finer k-mesh than the energies' moved an energy of adsorption by up to 0.02 eV (1.3%), a wider cell (where the site was the same) by 0.006 eV (0.4%), and more held layers by 0.03 eV (1.7%), where the percentages are of those energies' mean size. The clean slab has no moment in rev-vdW-DF2, but r²SCAN+rVV10 has a magnetic state that is 2 meV an atom lower, which isn't used.", "method": "Plane-wave PAW DFT in our DFT code. rev-vdW-DF2 made the structures and vibrations, from starts that learned potentials proposed, and r²SCAN+rVV10, optB88-vdW and RPBE are single points on those structures. optB88-vdW is close kin to rev-vdW-DF2, so their agreement shows little. RPBE has no dispersion, so it binds large fragments too weakly, to the slab and to each other. A star marks what is adsorbed. Energies are electronic, with no zero-point energy unless they say so. PET-MAD ran with D3 dispersion. The slab is Rh72, with its lowest 36 atoms held, in a cell of 1.07 nm² by 25 Å, with a dipole correction. Its k-mesh is 2×2 shifted for structures and 3×3 for energies, which are extrapolated from a Gaussian smearing of 0.2 eV. Each energy had a search for lower electronic states. rev-vdW-DF2's also tested for a magnet, and the other methods have spin only where it found one. In a bond or a structure the slab's atoms are marked (s) and the layer's (l), and z is from the slab's highest atom under the layer alone. Atoms count as bonded within 1.22 times the sum of their covalent radii plus 0.1 Å, and hollows of different stacking aren't told apart. Wavenumbers are with the slab held still, so by the reduced mass the stretch of a bond to one of its atoms is too low, by up to about half where that atom is much the lighter. The layer is held still too, so the stretch of a heavy atom's bond to one of its light atoms can be several times too low. The layer's copies are spectators, and whatever the equation names is added to them. Every structure has that same count, which stay whole on the slab but are arranged anew, and its energy is taken against the layer alone, as its own search arranged it, which needn't be the lowest way. What is added can squeeze the spectators into the rest of a small cell, which can cost more than on a wide face at this coverage. Only a metal atom that is added, bare or in a complex, may bond to spectators, and not if one of its ligands is their like. Any other bond to one counts as another species, and so as another step. Whether such a layer would form, or last at a process's temperature, isn't tested here.", "the_layer_alone_in_rev-vdW-DF2": {"copies_by_their_bonds": {"Cl to 3 Rh": 3, "Cl to 2 Rh": 3}}, "known_errors": ["Against 9 binding energies of H, O and small molecules on Ru, Rh and Ir, derived from measurements, the mean absolute error was 0.33 eV (29% of the mean size) in rev-vdW-DF2, 0.49 (43%) in r²SCAN+rVV10, 0.33 (29%) in optB88-vdW and 0.29 (25%) in RPBE. In rev-vdW-DF2, all of them were too strong. RPBE's error is mostly that of NH₃ and two alkanes, which it binds too weakly or not at all. In rev-vdW-DF2, 7 differences between them of over 0.2 eV (0.61 on average) were 25% off, and 100% had the right sign. So rev-vdW-DF2 missed our pass mark (0.2 eV and 25%, with differences under 50% off and 85% right in sign). Trends between faces are barely tested. No measured case had a halogen, a precursor or a large ligand, or was on Mo or a compound.", "That check is of clean faces. Among spectators only two values were checked, water's binding among O on Ru and CO's barrier to burning among O on Rh (with 0.44 of a layer, against the measured 0.5), and the mean absolute error was 0.18 eV (20% of the mean size) in rev-vdW-DF2, 0.33 (37%) in r²SCAN+rVV10, 0.18 (21%) in optB88-vdW and 0.27 (30%) in RPBE. These are too few for a pass.", "A lower arrangement may exist. A fragment that is no step's reactant has seldom had such a start.", "Of 161 random states and tops on covered faces, a search twice as long from another seed found one lower by over 0.1 eV for 29 (18%), by 1.12 eV at most, and only a higher one for 25. It found one for 1 of the 2 that had none.", "In 14 random cases with no spin in the narrower cells, VASP's r²SCAN+rVV10 gave the saddles' heights over their two ends within 0.008 eV of this program's on average (1.0% of their mean size), and 0.04 eV at worst."], "search": "The learned potential PET-MAD relaxed 68 starts, and then 32 changes to the lowest. Some were set aside, as it bonded to a spectator (13 starts). Another learned potential relaxed the lowest again. DFT relaxed 5 of the proposed structures.", "reaction": "CH3(g) → CH3*", "its_energy_eV": {"covered": {"rev-vdW-DF2": -1.91, "r²SCAN+rVV10": -1.83, "optB88-vdW": -1.91, "RPBE": -1.2, "range": "0.71 eV, 41% of their mean size (0.08 eV without RPBE)", "signs": "agree"}, "clean": {"rev-vdW-DF2": -2.43, "r²SCAN+rVV10": -2.4, "optB88-vdW": -2.35, "RPBE": -1.88}}, "rise_from_the_clean_face_eV": {"rev-vdW-DF2": 0.51, "r²SCAN+rVV10": 0.57, "optB88-vdW": 0.44, "RPBE": 0.68, "range": "0.24 eV, 44% of their mean size (0.13 eV without RPBE)", "signs": "agree"}, "in_rev-vdW-DF2": {"bonded": "C to 1 Rh", "bonded_on_the_clean_face": "C to 2 Rh; H to 1 Rh", "bonds_to_the_slab_Å": {"C1–Rh(s)": [2.09]}, "own_bonds_Å": {"C1–H2": 1.1, "C1–H3": 1.1, "C1–H4": 1.1}, "bader_charge_e": -0.07, "bader_charges_e": {"C1": -0.16, "H2": 0.03, "H3": 0.03, "H4": 0.03}, "work_function_eV": {"the_layer_alone": 5.68, "with_it": 5.68}, "wavenumbers_cm-1": "103 162 169 451 678 685 1127 1364 1368 2941 3042 3055", "to_the_nearest_spectators_Å": ["H2–Cl(l) 2.81", "H4–Cl(l) 2.89", "H3–Cl(l) 2.90"], "structure_Å": "C1 0.00 0.00 1.28; H2 0.84 0.34 1.90; H3 -0.93 0.53 1.56; H4 -0.14 -1.09 1.37; Rh(s) 0.48 0.45 -0.70; Cl(l) 2.31 2.73 1.79; Cl(l) 0.36 -3.91 1.71; Cl(l) -3.67 -0.42 1.62"}, "run_times": ["a search for a fragment's layers with the learned potential PET-MAD (90 atoms): 3,252 s on 16 vCPUs (AMD EPYC).", "anneals by molecular dynamics, and relaxations with a learned potential, and not DFT (78 atoms): 102 s on one shared H100.", "relaxations with a learned potential, and not DFT, 2 runs (78 to 82 atoms): 1 s each on one shared H100.", "rev-vdW-DF2 relaxation of a slab in our DFT code, 9 runs (78 to 82 atoms): 84 to 744 s each on 16 vCPUs (AMD EPYC, Intel Xeon).", "rev-vdW-DF2 single point on a slab in our DFT code, with a search for lower electronic states, 3 runs (78 to 82 atoms): 26 to 552 s each on 16 vCPUs (AMD EPYC, Intel Xeon).", "a search for a fragment's poses with the learned potential PET-MAD (76 atoms): 117 s on 16 vCPUs (AMD EPYC).", "a search for a fragment's poses among spectators with the learned potential PET-MAD (82 atoms): 201 s on 16 vCPUs (AMD EPYC).", "r²SCAN+rVV10 single point on a slab in our DFT code, with a search for lower electronic states, 2 runs (78 to 82 atoms): 195 to 249 s each on 16 vCPUs (AMD EPYC).", "optB88-vdW single point on a slab in our DFT code, with a search for lower electronic states, 2 runs (78 to 82 atoms): 74 to 75 s each on 16 vCPUs (AMD EPYC).", "RPBE single point on a slab in our DFT code, with a search for lower electronic states, 2 runs (78 to 82 atoms): 58 to 60 s each on 16 vCPUs (AMD EPYC).", "rev-vdW-DF2 force constants of an adsorbate by finite differences in our DFT code (82 atoms): 682 s on 16 vCPUs (AMD EPYC)."]}